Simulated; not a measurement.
{"formula": "YPS4", "space_group": "I4_1/acd", "property": "phonon spectrum", "method": {"name": "harmonic phonons by finite displacements in r²SCAN", "program": "The DFT code for the forces and phonopy 4.13 for the interpolation, with our own scripts for the force constants and sums", "known_error": "In our tests of r²SCAN on insulators without moments, the highest optical frequency at Γ, without any longitudinal shift, was typically 1.3% from the measured one (91 crystals) and the entropy at 298 K 1.2% (62), with nine in ten within about 6 and 4%, but one soft polar mode was 30% too low."}, "notes": ["The force constants are from frozen waves at 4 distinct wavevectors, on a superlattice that is at least 21 Å across.", "The LO–TO splitting is from Born charges and ε∞ found by perturbation theory with r²SCAN.", "The optical frequencies at Γ are without the shift of the longitudinal modes.", "The sums over the modes are given whether or not the crystal survives to each temperature, and leave out anharmonicity and thermal expansion.", "An instability between the calculated wavevectors could be missed, as could a weak one to a uniform strain.", "The Debye temperature is that of a Debye spectrum with the same mean frequency, and can lie far from the usual one, which rests on the sound waves.", "The dispersion's lines are in the reciprocal axes of the conventional cell, and run from Γ up to the wave that doubles the primitive cell. A point with * is interpolated, which is least sure for the lowest branches, and can make a real mode imaginary. At ζ = 0 the longitudinal modes have their shift for that direction. Only the lowest and the highest modes are listed, and … stands for the rest.", "Wavevectors q are in the reciprocal axes of the conventional cell.", "The remaining notes are on the crystal's structure and ground state.", "The gap in r²SCAN is typically 20 to 30% too narrow, by our tests."], "caution": "The crystal's structure or ground state is in some doubt; see the notes after the results.", "values": {"has_imaginary_modes": false, "highest_frequency_cm-1": 602, "optical_frequencies_at_gamma_cm-1": [63, 63, 64, 64, 67, 67, 73, 77, 77, 77, 77, 81, 82, 85, 85, 88, 88, 92, 99, 99, 99, 106, 106, 106, 110, 113, 113, 113, 120, 120, 120, 120, 122, 127, 130, 130, 139, 141, 141, 142, 142, 143, 143, 143, 143, 144, 146, 147, 147, 150, 161, 163, 163, 164, 165, 166, 166, 166, 167, 170, 170, 177, 177, 183, 183, 187, 190, 193, 195, 198, 198, 198, 202, 205, 205, 211, 215, 245, 245, 246, 250, 250, 254, 254, 256, 258, 259, 259, 259, 261, 272, 273, 278, 281, 283, 283, 287, 287, 287, 291, 295, 295, 295, 295, 308, 308, 312, 312, 318, 425, 425, 430, 430, 430, 432, 432, 433, 556, 559, 559, 562, 562, 565, 568, 568, 569, 569, 574, 576, 577, 578, 578, 581, 583, 584, 584, 590, 590, 595, 600, 601], "highest_longitudinal_frequency_at_gamma_cm-1": 602, "frequencies_at_zone_boundary_cm-1": {"q = (0, 0, 1)": [40, 40, 55, 55, 57, 57, 65, 65, 73, 73, 76, 76, 83, 83, 90, 90, 90, 90, 98, 98, 98, 98, 100, 100, 104, 104, 108, 108, 109, 109, 110, 110, 114, 114, 120, 120, 124, 124, 127, 127, 136, 136, 144, 144, 144, 144, 145, 145, 146, 146, 149, 149, 159, 159, 162, 162, 162, 162, 170, 170, 172, 172, 173, 173, 176, 176, 181, 181, 191, 191, 193, 193, 194, 194, 200, 200, 207, 207, 215, 215, 242, 242, 252, 252, 257, 257, 257, 257, 258, 258, 263, 263, 266, 266, 272, 272, 275, 275, 284, 284, 290, 290, 295, 295, 296, 296, 307, 307, 308, 308, 315, 315, 427, 427, 429, 429, 429, 429, 433, 433, 559, 559, 562, 562, 562, 562, 565, 565, 568, 568, 576, 576, 581, 581, 582, 582, 584, 584, 593, 593, 594, 594, 602, 602], "q = (1/2, 0, 1/2)": [45, 45, 48, 48, 65, 65, 70, 70, 72, 72, 76, 76, 81, 81, 81, 81, 86, 86, 88, 88, 95, 95, 101, 101, 105, 105, 108, 108, 112, 112, 115, 115, 120, 120, 123, 123, 127, 127, 133, 133, 135, 135, 139, 139, 141, 141, 145, 145, 152, 152, 154, 154, 154, 154, 158, 158, 165, 165, 167, 167, 172, 172, 174, 174, 177, 177, 179, 179, 182, 182, 190, 190, 200, 200, 202, 202, 208, 208, 215, 215, 247, 247, 250, 250, 253, 253, 257, 257, 258, 258, 262, 262, 264, 264, 274, 274, 279, 279, 281, 281, 291, 291, 293, 293, 298, 298, 305, 305, 312, 312, 316, 316, 426, 426, 430, 430, 431, 431, 432, 432, 559, 559, 561, 561, 563, 563, 568, 568, 572, 572, 575, 575, 578, 578, 582, 582, 586, 586, 592, 592, 595, 595, 599, 599], "q = (1/2, 1/2, 0)": [48, 48, 58, 58, 64, 64, 65, 65, 70, 70, 76, 76, 78, 78, 85, 85, 88, 88, 92, 92, 92, 92, 105, 105, 106, 106, 109, 109, 113, 113, 115, 115, 116, 116, 121, 121, 129, 129, 132, 132, 136, 136, 137, 137, 143, 143, 144, 144, 152, 152, 154, 154, 155, 155, 155, 155, 164, 164, 168, 168, 169, 169, 172, 172, 174, 174, 179, 179, 181, 181, 185, 185, 206, 206, 208, 208, 210, 210, 211, 211, 248, 248, 251, 251, 254, 254, 258, 258, 259, 259, 261, 261, 264, 264, 271, 271, 278, 278, 286, 286, 286, 286, 293, 293, 302, 302, 308, 308, 312, 312, 316, 316, 427, 427, 429, 429, 431, 431, 432, 432, 559, 559, 560, 560, 567, 567, 568, 568, 573, 573, 574, 574, 578, 578, 582, 582, 589, 589, 591, 591, 594, 594, 596, 596]}, "dispersion_cm-1": {"(ζ, 0, 0)": {"ζ = 0": [0, 0, 0, 63, 63, 64, 65, 67, 67, 73, 77, 77, 77, 77, 81, 82, 85, 85, 88, 88, 92, 99, "…", 590, 590, 593, 595, 600, 601], "ζ = 1/2*": [39, 45, 54, 58, 61, 62, 66, 68, 70, 73, 73, 76, 77, 81, 82, "…", 593, 594, 595, 596, 600], "ζ = 1": [40, 40, 55, 55, 57, 57, 65, 65, 73, 73, 76, 76, 83, 83, 90, 90, 90, 90, 98, 98, 98, 98, 99, 99, 104, 104, 108, 108, 109, 109, "…", 582, 582, 585, 585, 593, 593, 594, 594, 602, 602]}, "(ζ, ζ, 0)": {"ζ = 0": [0, 0, 0, 63, 63, 64, 65, 67, 67, 73, 77, 77, 77, 77, 81, 82, 85, 85, 88, 88, 92, 99, "…", 590, 590, 593, 595, 600, 601], "ζ = 1/4*": [23, 32, 53, 61, 63, 64, 66, 67, 68, 72, 72, 73, 76, 79, 80, "…", 591, 592, 596, 598, 600], "ζ = 1/2": [48, 48, 58, 58, 64, 64, 65, 65, 70, 70, 76, 76, 78, 78, 85, 85, 87, 87, 92, 92, 92, 92, 105, 105, 106, 106, 109, 109, 113, 113, "…", 582, 582, 589, 589, 591, 591, 594, 594, 596, 596]}, "(0, 0, ζ)": {"ζ = 0": [0, 0, 0, 63, 63, 64, 64, 67, 67, 73, 77, 77, 77, 77, 81, 82, 85, 85, 88, 88, 92, 99, 99, 99, 106, "…", 590, 590, 595, 600, 601, 602], "ζ = 1/2*": [26, 26, 49, 55, 55, 66, 66, 70, 70, 72, 72, 73, 79, 79, 81, 87, 87, 88, 91, 91, 94, 98, 100, "…", 592, 592, 594, 599, 601, 602], "ζ = 1": [40, 40, 55, 55, 57, 57, 65, 65, 73, 73, 76, 76, 83, 83, 90, 90, 90, 90, 98, 98, 98, 98, 99, 99, 104, 104, 108, 108, 109, 109, "…", 582, 582, 585, 585, 593, 593, 594, 594, 602, 602]}}, "density_of_states": {"bin_width_cm-1": 40, "percent_of_modes": [1, 9, 14, 15, 12, 5, 12, 10, 0, 0, 6, 0, 0, 2, 14, 0]}, "mean_frequency_cm-1": 255, "mean_frequency_by_element_cm-1": {"Y": 126, "P": 421, "S": 246}, "debye_temperature_of_the_mean_frequency_K": 489, "widest_gap_cm-1": 123, "branch_groups": [{"branches": 80, "range_cm-1": [0, 215], "kinetic_energy_percent": {"S": 63, "Y": 29}}, {"branches": 32, "range_cm-1": [242, 319], "kinetic_energy_percent": {"S": 89}}, {"branches": 8, "range_cm-1": [425, 433], "kinetic_energy_percent": {"S": 100}}, {"branches": 24, "range_cm-1": [556, 602], "kinetic_energy_percent": {"P": 61, "S": 39}}], "zero_point_energy_meV_per_atom": 47.4, "vibrational_free_energy_meV_per_atom": {"50 K": 47, "100 K": 44, "200 K": 29, "298 K": 5, "600 K": -108, "1000 K": -315}, "vibrational_entropy_J_per_K_mol_atoms": {"50 K": 2.6, "100 K": 8.7, "200 K": 19.4, "298 K": 27.4, "600 K": 43.4, "1000 K": 55.8}, "isochoric_heat_capacity_J_per_K_mol_atoms": {"50 K": 5.5, "100 K": 12.1, "200 K": 18.6, "298 K": 21.4, "600 K": 23.9, "1000 K": 24.5}, "isochoric_specific_heat_at_298_K_J_per_g_K": 0.517, "mean_on_site_force_constant_N_per_m": {"Y": 100, "P": 398, "S": 154}, "rms_displacement_along_one_axis_at_298_K_Å": {"Y": 0.099, "P": 0.092, "S": 0.111}, "rms_displacement_along_one_axis_at_0_K_Å": {"Y": 0.043, "P": 0.047, "S": 0.056}, "rms_displacement_by_axis_at_298_K_Å": {"Y": {"c": 0.092, "perpendicular to c": 0.102}, "P": {"c": 0.085, "perpendicular to c": 0.096}, "S": {"c": 0.107, "perpendicular to c": 0.114}}}, "structure": {"origin_choice": 2, "cell": {"a": 10.74, "c": 19.095}, "sites": [["Y", "8a", 0, 0.25, 0.375], ["Y", "8b", 0, 0.25, 0.125], ["P", "16e", 0.0377, 0, 0.25], ["S", "32g", 0.0661, 0.0043, 0.8391], ["S", "32g", 0.0882, 0.1133, 0.0034]], "relaxed_in": "r²SCAN", "starting_structure": "a measured one from the Crystallography Open Database"}, "ground_state": {"method": "r²SCAN", "program": "dft", "energy_above_hull_meV_per_atom": 0, "magnetic_order": "none"}, "notes_on_the_results": {"notes": ["The zone's boundary is listed only where a wave doubles the cell. The softest mode there has 48% of its kinetic energy on S and 44% on Y, and moves the atoms mostly perpendicular to c.", "The remaining notes are on the crystal's structure and ground state.", "Only estimates put some other structures of this formula higher, so one may still be lower. They rest on stored DFT results in the DFT code's r²SCAN+rVV10, shifted by a fit to the scale of the DFT code's r²SCAN. Only the shift depends on structures that a learned potential relaxed."]}, "run_times": {"this_property": ["r²SCAN single point, 87 runs: from 14 s (48 atoms, 32 k-points) to 1.8 min (96 atoms, 16 k-points) on 16 vCPUs, summing to 86 min.", "r²SCAN DFPT permittivity and Born charges with their ground state (48 atoms, 16 k-points, further k-points of its own for the field's response): 47 s on 16 vCPUs (AMD EPYC).", "phonopy, phonon spectrum and thermal properties from given force constants (48 atoms): 15 s on 4 vCPUs (Intel Xeon).", "phonopy, phonon density of states from given force constants (48 atoms): 3 s on 4 vCPUs (Intel Xeon).", "phonopy, phonon dispersion from given force constants (48 atoms): 3 s on 4 vCPUs (Intel Xeon).", "Together these used 23 vCPU-hours."]}}